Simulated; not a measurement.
{"formula": "C24H20BNa", "space_group": "I-42m", "property": "phonon spectrum", "method": {"name": "harmonic phonons by finite displacements in r²SCAN+rVV10", "program": "Our DFT code for the forces and phonopy 4.13 for the interpolation, with our own scripts for the force constants and sums", "known_error": "In our tests of r²SCAN, 11 of 136 crystals with a measured structure had an imaginary mode, and in 7 crystals whose lowest mode was at 20i to 73i cm⁻¹, VASP's lay within 9 cm⁻¹ of it."}, "notes": ["The LO–TO splitting is from Born charges and ε∞ found by perturbation theory in our DFT code with r²SCAN.", "The zone's boundary is listed only where a wave doubles the cell.", "A negative frequency is an imaginary one.", "Wavevectors q are in the reciprocal axes of the conventional cell. After ≡ comes the shortest equivalent one.", "The remaining notes are on the crystal's structure and ground state.", "The gap in r²SCAN+rVV10 is typically 20 to 30% too narrow, by our tests."], "caution": "Some of these results are doubtful; see the notes after them.", "values": {"has_imaginary_modes": null, "highest_frequency_cm-1": 3196, "optical_frequencies_at_gamma_cm-1": [-30, 65, 65, 71, 71, 79, 80, 90, 90, 95, 123, 144, 164, 164, 173, 217, 219, 219, 246, 249, 271, 271, 275, 311, 392, 416, 416, 432, 478, 478, 493, 558, 615, 626, 626, 629, 636, 637, 637, 683, 729, 729, 731, 746, 758, 758, 762, 803, 865, 865, 874, 876, 887, 887, 894, 937, 937, 947, 949, 987, 995, 995, 1004, 1009, 1013, 1015, 1016, 1016, 1019, 1019, 1021, 1049, 1051, 1051, 1056, 1080, 1094, 1094, 1094, 1127, 1139, 1139, 1170, 1171, 1171, 1171, 1173, 1197, 1197, 1198, 1200, 1293, 1313, 1313, 1314, 1349, 1351, 1356, 1356, 1449, 1450, 1450, 1458, 1500, 1500, 1504, 1505, 1586, 1592, 1592, 1593, 1608, 1608, 1611, 1613, 3136, 3136, 3136, 3137, 3141, 3143, 3143, 3143, 3151, 3153, 3153, 3153, 3157, 3158, 3158, 3158, 3194, 3194, 3195, 3196], "frequencies_at_zone_boundary_cm-1": {"q = (1/2, 1/2, 0)": [-18, 28, 39, 45, 47, 57, 65, 67, 71, 82, 96, 99, 106, 135, 144, 145, 167, 171, 210, 216, 218, 243, 254, 267, 272, 281, 313, 393, 417, 417, 431, 478, 480, 491, 556, 617, 626, 627, 629, 636, 637, 637, 683, 729, 731, 731, 747, 758, 759, 763, 804, 865, 865, 869, 878, 887, 890, 895, 937, 937, 946, 948, 987, 996, 997, 1003, 1006, 1013, 1015, 1015, 1016, 1018, 1019, 1023, 1050, 1051, 1052, 1053, 1084, 1092, 1093, 1094, 1126, 1138, 1138, 1169, 1171, 1171, 1172, 1174, 1196, 1197, 1198, 1201, 1291, 1313, 1313, 1315, 1350, 1351, 1354, 1356, 1445, 1450, 1455, 1456, 1500, 1501, 1504, 1506, 1587, 1591, 1592, 1592, 1608, 1609, 1611, 1613, 3136, 3136, 3136, 3137, 3142, 3143, 3143, 3143, 3151, 3153, 3153, 3153, 3157, 3158, 3158, 3159, 3194, 3194, 3195, 3195], "q = (0, 0, 1) ≡ (1, 0, 0)": [11, 11, 14, 34, 60, 65, 65, 87, 87, 88, 93, 96, 96, 144, 147, 150, 150, 171, 207, 207, 215, 240, 260, 268, 268, 285, 315, 394, 417, 417, 431, 479, 479, 489, 555, 617, 626, 626, 630, 636, 637, 637, 683, 729, 731, 731, 747, 758, 758, 764, 804, 865, 865, 866, 878, 889, 889, 898, 936, 936, 945, 949, 988, 999, 999, 1001, 1006, 1013, 1013, 1016, 1016, 1018, 1018, 1026, 1051, 1051, 1052, 1052, 1088, 1092, 1093, 1093, 1125, 1137, 1137, 1168, 1171, 1173, 1173, 1173, 1196, 1196, 1200, 1200, 1290, 1313, 1313, 1317, 1350, 1353, 1354, 1354, 1443, 1451, 1455, 1455, 1501, 1501, 1503, 1505, 1589, 1591, 1592, 1592, 1608, 1608, 1611, 1612, 3136, 3136, 3136, 3137, 3142, 3143, 3143, 3143, 3151, 3152, 3152, 3154, 3158, 3158, 3158, 3158, 3195, 3195, 3195, 3195], "q = (1/2, 0, 1/2)": [20, 28, 28, 52, 62, 70, 71, 76, 77, 87, 110, 112, 117, 132, 142, 142, 144, 146, 214, 215, 215, 244, 251, 268, 270, 282, 313, 414, 414, 416, 416, 479, 479, 497, 544, 625, 627, 627, 633, 633, 638, 638, 682, 730, 731, 739, 740, 758, 760, 775, 790, 864, 864, 876, 879, 888, 889, 891, 937, 937, 944, 951, 993, 998, 999, 999, 1008, 1014, 1015, 1015, 1015, 1017, 1018, 1021, 1048, 1051, 1052, 1055, 1084, 1092, 1093, 1094, 1127, 1138, 1139, 1169, 1170, 1172, 1172, 1174, 1197, 1197, 1198, 1203, 1290, 1313, 1313, 1316, 1349, 1352, 1355, 1355, 1445, 1453, 1453, 1455, 1500, 1500, 1504, 1505, 1588, 1591, 1591, 1592, 1608, 1608, 1610, 1613, 3137, 3137, 3137, 3139, 3140, 3141, 3141, 3141, 3153, 3154, 3154, 3155, 3157, 3157, 3157, 3157, 3195, 3195, 3195, 3195]}, "dispersion_cm-1": {"(ζ, 0, 0)": {"ζ = 0": [-30, 0, 0, 0, 65, 68, 71, 75, 79, 80, 90, 91, 95, 123, 144, 164, 164, "…", 3158, 3158, 3194, 3194, 3195, 3196], "ζ = 1/2*": [-23, 24, 36, 39, 56, 58, 68, 71, 72, 88, 88, 93, 106, 133, 144, "…", 3159, 3194, 3195, 3195, 3196], "ζ = 1": [11, 11, 14, 34, 60, 65, 65, 87, 87, 88, 93, 96, 96, 144, 147, 150, 150, 171, 207, 207, 215, "…", 3158, 3158, 3158, 3158, 3195, 3195, 3195, 3195]}, "(ζ, ζ, 0)": {"ζ = 0": [-30, 0, 0, 0, 65, 68, 71, 75, 79, 80, 90, 91, 95, 123, 144, 164, 164, "…", 3158, 3158, 3194, 3194, 3195, 3196], "ζ = 1/4*": [-26, 17, 24, 36, 58, 64, 67, 72, 73, 80, 91, 94, 103, 128, 144, "…", 3158, 3159, 3194, 3194, 3195, 3196], "ζ = 1/2": [-18, 28, 39, 45, 47, 57, 65, 67, 71, 82, 95, 99, 106, 135, 144, "…", 3159, 3194, 3194, 3195, 3195]}, "(0, 0, ζ)": {"ζ = 0": [-30, 0, 0, 0, 65, 65, 71, 71, 79, 80, 90, 90, 95, 123, 150, 164, 164, 173, 217, 219, 219, 246, "…", 3158, 3158, 3158, 3194, 3194, 3195, 3196], "ζ = 1/2*": [15, 30, 30, 61, 61, 66, 75, 75, 76, 86, 112, 112, 114, 132, 142, 144, 144, 144, 214, 216, 216, "…", 3156, 3157, 3157, 3157, 3195, 3195, 3195, 3195], "ζ = 1": [11, 11, 14, 34, 60, 65, 65, 87, 87, 88, 93, 96, 96, 144, 147, 150, 150, 171, 207, 207, 215, "…", 3158, 3158, 3158, 3158, 3195, 3195, 3195, 3195]}}, "density_of_states": {"bin_width_cm-1": 200, "percent_of_modes": [13, 7, 5, 11, 11, 20, 7, 9, 3, 0, 0, 0, 0, 0, 0, 14], "percent_imaginary": 0.3}, "mean_frequency_cm-1": null, "zero_point_energy_meV_per_atom": null, "vibrational_entropy_J_per_K_mol_atoms": null, "isochoric_heat_capacity_J_per_K_mol_atoms": null}, "structure": {"cell": {"a": 11.332, "c": 7.126}, "sites": [["Na", "2a", 0, 0, 0], ["B", "2b", 0, 0, 0.5], ["C", "8i", 0.0804, 0.0804, 0.3584], ["C", "8i", 0.2149, 0.2149, 0.0976], ["C", "16j", 0.0402, 0.1891, 0.2876], ["C", "16j", 0.1063, 0.2557, 0.1613], ["H", "8i", 0.2337, 0.2337, 0.499], ["H", "16j", 0.0445, 0.2231, 0.6661], ["H", "16j", 0.0732, 0.3401, 0.1123]], "relaxed_in": "r²SCAN+rVV10", "starting_structure": "a measured one from the Crystallography Open Database"}, "ground_state": {"method": "r²SCAN+rVV10", "program": "our DFT code", "energy_above_hull_meV_per_atom": 142, "magnetic_order": "none"}, "notes_on_the_results": {"notes": ["The force constants are from frozen waves at 4 distinct wavevectors, on a superlattice that is at least 14 Å across. One more wave was calculated, where the interpolation was imaginary. 2 further waves were calculated apart, and the interpolation doesn't use them.", "It isn't settled whether any mode is imaginary. The lowest calculated mode is 30i cm⁻¹ at Γ. That mode's stiffness is within the calculation's noise of zero. It has 83% of its kinetic energy on C and 17% on H. H moves furthest.", "The optical frequencies at Γ are without the shift of the longitudinal modes, which takes none above the highest.", "The sums over the modes don't count as values, since they need every mode to be real, which is in doubt. With every imaginary mode, which is 0.3% of all, taken as a real one of the same size, the sums over the zone give a mean frequency of 1172 cm⁻¹, a zero-point energy of 217.9 meV per atom, and at 298 K an entropy of 9.5 and a heat capacity of 8.4 J/(K·mol of atoms). The lowest gap in the spectrum runs from 173 to 207 cm⁻¹.", "The dispersion's lines are in the reciprocal axes of the conventional cell, and run from Γ up to the wave that doubles the primitive cell. A point with * is interpolated, which is least sure for the lowest branches, and can make a real mode imaginary. At ζ = 0 the longitudinal modes have their shift for that direction. Here the interpolation may well make the lowest modes too soft. Only the lowest and the highest modes are listed, and … stands for the rest.", "The remaining notes are on the crystal's structure and ground state.", "Its volume ends 7% smaller than in the measured structure from which it began. The calculation leaves out thermal and zero-point expansion."]}, "run_times": {"this_property": ["Our DFT code, r²SCAN+rVV10 single point (46 atoms, 24 k-points): 19 s on 4 vCPUs (AMD EPYC).", "Our DFT code, r²SCAN+rVV10 single point, 350 runs: from 8 s (46 atoms, 24 k-points) to 47 s (138 atoms, 15 k-points) on 16 vCPUs, summing to 2.2 h.", "Our DFT code, r²SCAN DFPT permittivity and Born charges with their ground state (46 atoms, 24 k-points, further k-points of its own for the field's response): 15 s on 16 vCPUs (AMD EPYC).", "phonopy, phonon spectrum and thermal properties from given force constants (46 atoms): 21 s on 4 vCPUs (AMD EPYC).", "phonopy, phonon density of states from given force constants (46 atoms): 7 s on 4 vCPUs (AMD EPYC).", "phonopy, phonon dispersion from given force constants (46 atoms): 3 s on 4 vCPUs (AMD EPYC).", "Together these used 35 vCPU-hours."]}}